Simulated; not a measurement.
{"formula": "Sr4Si23", "space_group": "Pm-3n", "property": "plasma frequency and Fermi velocity", "method": {"name": "r²SCAN", "program": "The DFT code and BoltzTraP2 26.3.1", "known_error": "In our tests on 28 metals, its plasma frequencies missed the measured ones by 13% in the median and were mostly too high, most of all in the magnets Fe and FeSn, at 1.7 and 2.6 times the measured."}, "notes": ["BoltzTraP2 interpolated the bands from 1120 irreducible k-points. The sums over the Fermi surface are at 300 K, without spin–orbit coupling. The plasma frequency is Drude's, unscreened. All electrons are taken to have one mean free path λ, which isn't calculated. Correlations that make electrons heavier are left out."], "values": {"plasma_frequency_eV": 1.96, "rms_fermi_velocity_1e5_m_per_s": 2.56, "resistivity_times_mean_free_path_1e-16_ohm_m2": 35.5}, "structure": {"cell": {"a": 10.256}, "sites": [["Sr", "2a", 0, 0, 0], ["Sr", "6c", 0.25, 0, 0.5], ["Si", "6d", 0.25, 0.5, 0], ["Si", "16i", 0.1848, 0.1848, 0.1848], ["Si", "24k", 0, 0.1191, 0.3066]], "relaxed_in": "r²SCAN", "starting_structure": "a calculated one from the Alexandria database"}, "ground_state": {"method": "r²SCAN", "program": "dft", "energy_above_hull_meV_per_atom": 87, "magnetic_order": "none"}, "notes_on_the_results": {"notes": ["On their own k-mesh, these sums have 0.45 states per eV and atom at the Fermi level."]}, "run_times": {"this_property": ["r²SCAN single point with band energies, 14 runs (54 atoms, 54 k-points): from 39 s (bands at 10 k-points) to 5.8 min (bands at 560 k-points) on 16 vCPUs (Intel Xeon), summing to 40 min.", "BoltzTraP2, band interpolation and Boltzmann transport, 7 runs (54 atoms): from 2 s (16 bands, 19 irreducible k-points) to 35 s (16 bands, 1,120 irreducible k-points) on 4 vCPUs (AMD EPYC), summing to 60 s.", "Together these used 11 vCPU-hours."]}}